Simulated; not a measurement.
{"formula": "AgCu4F8", "space_group": "C2/m", "property": "orbital make-up of the electronic states", "method": {"name": "r²SCAN+U (U = 3 eV on Cu), with Löwdin's projections of the states", "program": "our DFT code", "known_error": "In our tests on eleven compounds of Cr to Ni, VASP's U, which acts on other orbitals than our DFT code's, gave the d states 1 to 9 points more of the valence edge, in one made the lowest empty state another band's, and moved the d states' centre up by up to 0.4 eV and the anion's p down by up to 0.6 in the five where those were compared, while another choice of orbitals often changes a share by 10 to 60% of itself."}, "notes": ["Our DFT code projects the states on free atoms' orbitals, made orthogonal by Löwdin's method, and our own script averages over energy, so counts and shares are approximate.", "A shell's centre is the mean energy of the middle 80% of its filled states, over all its element's atoms, and its marks are the means around their 10% and 90% points. Its count includes its share of the bonds, so a formally empty shell has one too.", "What a shell has below the lowest energy that is counted, as in the 2s bands of N, O and F, is left out, so its count can be short.", "Energies are from the Fermi level, and states are counted down to −12 eV. A shell may have gaps between its marks, so its centre is a mean and needn't be a level. Weight in a distant band can pull a mark far out, and the centre too.", "The U lowers the filled states of the shell that it acts on and raises the empty ones, so these figures depend on its size.", "Densities of states are of both spins, and are converged to about 5%, except beside narrow peaks and in dips. Those at the Fermi level are averaged over about 0.1 eV, so beside a steep edge they take in its tail.", "The rest of the states lies in shells that aren't named, such as most elements' outer s, or in no orbital, as between the atoms. Most metals' empty p shells aren't projected on, so their neighbours' counts and shares take in part of that weight.", "The remaining notes are on the crystal's structure and ground state.", "r²SCAN+U can choose the wrong magnetic order, or give one to a crystal that really has none."], "caution": "The crystal's structure or ground state is in some doubt; see the notes after the results.", "values": {"filled_shells": {"Ag 4d": {"electrons_per_atom": 10.0, "centre_eV": -2.59, "lower_mark_eV": -4.0, "upper_mark_eV": -2.0}, "Cu 3d": {"electrons_per_atom": 9.3, "centre_eV": -4.3, "lower_mark_eV": -7.0, "upper_mark_eV": -2.7}, "F 2p": {"electrons_per_atom": 5.7, "centre_eV": -5.92, "lower_mark_eV": -7.6, "upper_mark_eV": -3.3}}, "states_at_the_fermi_level_per_eV_per_atom": 0.9, "mean_states_per_eV_per_atom_in_ranges_from_the_fermi_level": {"−1.5 to 0 eV": 0.056, "−0.3 to 0 eV": 0.28, "0 to 0.3 eV": 0.63, "0 to 1.5 eV": 0.15}, "shares_at_the_fermi_level_percent": {"Cu 3d": 81, "F 2p": 16, "the rest": 3}, "states_at_the_fermi_level_per_eV_per_atom_of_its_element": {"Ag 4d": 0.056, "Cu 3d": 2.36, "F 2p": 0.23}}, "structure": {"cell": {"a": 11.101, "b": 5.937, "c": 7.5, "beta": 129.83}, "sites": [["Ag", "2a", 0, 0, 0], ["Cu", "4h", 0, 0.2519, 0.5], ["Cu", "4i", 0.2695, 0, 0.0077], ["F", "4i", 0.0116, 0, 0.3414], ["F", "4i", 0.4857, 0, 0.6576], ["F", "8j", 0.2332, 0.2408, 0.1577]], "relaxed_in": "r²SCAN+U (U = 3 eV on Cu)", "starting_structure": "a calculated one from the Alexandria database"}, "ground_state": {"method": "r²SCAN+U", "program": "our DFT code", "energy_above_hull_meV_per_atom": 146, "magnetic_order": "ferromagnetic", "kind_of_order_is_decided_in_this_method": false}, "notes_on_the_results": {"notes": ["Within 1.5 eV of the Fermi level the density of states, per eV and atom and averaged over about 0.1 eV, is highest (0.90) at the Fermi level. It stays above half of that from −0.08 to +0.23 eV. Unaveraged, it is under 0.002, as in a gap or a very light band, from about −1.88 to −0.13 eV.", "The remaining notes are on the crystal's structure and ground state.", "The magnetic order is undecided, since the lowest states are too close to rank with confidence.", "The electrons with a U may settle in several states, and this is the lowest that a search found in this cell.", "The ground state's Fermi level lies less than 0.1 eV above a gap of about 1.8 eV, with 1 electron between them for every 13 atoms.", "The crystal comes out as a metal with its U, which suits insulators: a U favours moments, and an order of charges or orbitals that would open a gap can be missed."]}, "run_times": {"this_property": ["Our DFT code, r²SCAN+U single point with density of states (13 atoms, 7×7×7 k-mesh, 14×14×14 k-mesh for the density of states, spin-polarised): 2.5 min on 16 vCPUs (AMD EPYC)."]}}